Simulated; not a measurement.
{"formula": "KNaGa2I4", "space_group": "P2/m", "property": "band gap", "method": {"name": "HSE06, without phonons or spin–orbit coupling, but for the values that name the coupling", "program": "dft", "known_error": "In our tests on 31 oxides and halides of Zn, Cd, Ga, In, Ge, Sn or Sb, HSE06's gap was nearly always narrower than the measured one, by 0.55 eV on average."}, "notes": ["The change that spin–orbit coupling makes to the gap is from HSE06 made self-consistent with it.", "Coordinates of k are in the reciprocal axes of the conventional cell."], "structure": {"cell": {"a": 8.139, "b": 4.682, "c": 8.153, "beta": 109.28}, "sites": [["K", "1a", 0, 0, 0], ["Na", "1f", 0, 0.5, 0.5], ["Ga", "1e", 0.5, 0.5, 0], ["Ga", "1g", 0.5, 0, 0.5], ["I", "2m", 0.2501, 0, 0.7391], ["I", "2n", 0.2582, 0.5, 0.2642]], "relaxed_in": "r²SCAN+rVV10", "starting_structure": "a calculated one from the Alexandria database"}, "values": {"band_gap_eV": 3.16, "gap_type": "direct", "valence_top_at": "zone-boundary point k = (0.5, 0, 0)", "conduction_bottom_at": "zone-boundary point k = (0.5, 0, 0)", "least_direct_gap_eV": 3.16, "band_gap_with_spin_orbit_eV": 3.07, "least_direct_gap_with_spin_orbit_eV": 3.07}, "ground_state": {"method": "r²SCAN+rVV10", "program": "dft", "energy_above_hull_meV_per_atom": 117, "band_gap_eV": 2.75, "band_gap_with_spin_orbit_eV": 2.67, "magnetic_order": "none"}, "run_times": {"this_property": ["HSE06 single point with band energies (8 atoms, 45 k-points, bands at 10 k-points): 23 s on 16 vCPUs (Intel Xeon).", "HSE06 single point (8 atoms, 12 k-points): 5 s on 16 vCPUs (AMD EPYC).", "HSE06+SOC single point (8 atoms, 12 k-points): 56 s on 16 vCPUs (Intel Xeon).", "Together these used 22 vCPU-minutes."]}}